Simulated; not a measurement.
{"film": "amorphous In–Zn oxide (In:Zn = 1:1)", "defect": "one Cl in place of an O", "series": "Cl atoms in place of O in amorphous In–Zn oxide (In:Zn = 1:1), from site to site", "method": "Plane-wave PAW DFT in our DFT code, at the one k-point (¼, ¼, ¼) and at the film's own fixed lattice. r²SCAN found the structures, with the middle of a smooth cutoff at 330 eV in the searches and then at 540 eV. HSE06, DD-PBE0 and HISS are single points at those structures, at 510 eV. DD-PBE0 has 1/ε∞ = 0.248 of exact exchange, by the film's calculated ε∞, and HISS is a double range-separated hybrid. An even number of electrons was relaxed without spin, and then tested for a lower magnetic state in r²SCAN, but not in the hybrids. \"HSE06, relaxed\" is no single point, but has each structure converged again in HSE06. At each charge DFT relaxed starting structures about the site. Where a first round of those gave a form of the wanted sort, with an even number of electrons, a learned potential proposed more. The lowest form of that sort was taken, which needn't be the lowest in the cell. Where hops were searched, it then settled, step by step, into any lower minimum that it reaches with its charge kept, either over less than 0.2 eV or, if that minimum is no hop away, by a way no higher than its lowest hop. The film wasn't annealed about it. At +1 it's the ion Cl⁻ at the chosen O's site, or within 2.5 Å of it. At −1, r²SCAN searched for a form that traps two further electrons on metals, of which one lies within 4.2 Å of that site or of the ion. Where there is none, or the level (+1/−1) lies over the conduction edge, it's a shallow donor as far as this search shows, and any such trap is at most metastable. Its starts had the ion at or beside its site, so that form and level are for an ion that has had no time to diffuse away. Parting into a neutral vacancy and a distant ion is often lower, and is estimated apart, where both were calculated. That adds the vacancy's formation energy to that of the added ion that is its cell's lowest in r²SCAN, with no interaction or barrier. Charge 0 wasn't searched, since all three traps of one electron that we tested gave it to the band in a larger cell. A formation energy has the Fermi level at the same method's conduction edge, counts Cl from ½Cl₂ and O from ½O₂ at rest, and has Kumagai and Oba's correction for a charge's images. A level (q/q′) is the Fermi level at which those charges' lowest forms tie. Unless they say otherwise, levels are counted from the same method's conduction edge in the perfect cell, with its atoms at rest, so a positive one is in the band. The valence edge is that cell's highest filled level, and a level under it means that the holes would rather be in the band. Two charges' forms may lie at different places, and what is calculated from both then includes the energy of that move. The edges are from a 2×2×2 mesh through Γ. Electrons that spread over more than a quarter of the atoms are the band's, and give no value. Atoms' charges and spins, lengths and harmonic wavenumbers are r²SCAN's, the last with all but the defect's own atoms held. A free energy adds the ideal gases, those atoms' modes and an O₂'s spin states, less the chosen O's three modes for each O of the film that those atoms include or replace, and no other change in the film's vibrations or edges. To see whether the glass itself had relaxed, each of r²SCAN's forms was undone and relaxed, which can miss a gain. A form one hop away wasn't, and may include one. It's the end of a hop that was recorded, and others may end lower. In, Ga and Zn count as bonded to O, F or N within 2.65, 2.35 and 2.5 Å, and to Cl within 0.35 more. Two anions are bonded within 2.1 Å, or 2.3 with Cl. A metal's count of O leaves out an added O₂. Its bond to O is broken or made if it passes that length by 0.15 Å on both sides. Coordinates are in Å from the middle of the defect's anions, or from the O that has most of a lone hole, as are a form's distances to the chosen site and to other forms. The film's change leaves out any atom that is added or taken out, with its bonds.", "film's_making": "The film is modelled by 7 cubic, periodic and stoichiometric cells of 162 atoms, with no surface and no hydrogen of their own. A learned potential cooled each from a melt, at 10 K/ps from 1,900 to 700 K, at no pressure. 5 more of this film's cells were dropped for beginning to crystallise. r²SCAN relaxed the cells to zero pressure, though a cube keeps a shear stress of about 1 GPa, and aged them: it put a vacancy (neutral, and +2) or a proton at each O, or a hydride beside each metal atom, relaxed, undid that and relaxed again, and kept any form that was over 0.04 eV lower with no O–O or metal–metal bond. A wider search can still find lower ones. A sputtered or ALD film isn't made so, and its structure may differ.", "known_errors": "At 30 sites of ten such defects in three compositions, r²SCAN's search was repeated with up to twice the starts and other random shakes. Of their 55 forms, 51 kept their energy within 0.05 eV. The other four differed by 0.3 to 0.5 eV (20 to 35% of r²SCAN's mean gap), two each way, so a search can miss a lower form. The two that fell were among the five traps beside F or Cl, so the level (+1/−1) may well be too high, there by 0.15 eV. In cells four times as large, relaxed again in r²SCAN at the lower cutoff and with no new search, 55 formation energies moved by 0.13 eV, and 39 levels by 0.12 (root mean squares; both about 9% of that gap). Those of charged added O, of two holes and of two trapped electrons moved by up to 0.5. At the same structures, 16 r²SCAN levels differed in VASP by 0.04 eV, and 47 formation energies by 0.08 (root mean squares; 3 and 6% of that gap). At 15 sites this defect's formation energy at +1 was higher there, by 0.13 eV (9%) on average, for a reason that we haven't traced. From each method's conduction edge, 27 two-electron levels of added O, and of N, F or Cl in an O's place, lay on average 0.60 eV higher in r²SCAN than in the RPA with G₀W₀'s edge, and 0.42 higher in HSE06 (20 and 14% of G₀W₀'s gap). DD-PBE0's and HISS's differed from the RPA's by 2 and 4% of it (root mean squares).", "lab_check": "No energy or level of this defect in an amorphous film was compared with a measurement, so those and their trends with composition are unchecked. In crystals, the enthalpies of making ZnCl₂, GaCl₃ and InCl₃ from their metals' oxides and Cl₂, with O₂ given off, were compared with measured ones, at 298 K and with r²SCAN's harmonic modes. HSE06's were 0.06 eV off for each Cl (a root mean square; 25% of these small enthalpies), within our bar of 0.2 eV, r²SCAN's 28%, DD-PBE0's 24% and HISS's 9%. HSE06's changes between metals were off by 12% of the measured changes, within our bar of 50%. None has dispersion, which would lower these open crystals, so errors may cancel there. HSE06's gap of amorphous InGaZnO₄ is 21% under measured ones, and DD-PBE0's and HISS's are 8 to 9% over.", "cell": {"atoms": "In36 Zn36 O90", "side_Å": 12.68, "film's_density_g/cm³": 6.32}, "site": "cell 3, site 139 (In3Zn), an O that was chosen at random, apart from its cell's others", "that_O_in_the_perfect_film": {"its_metals_(and_how_many_O_each_has)": "Zn at 1.97 Å (4 O), In at 2.17 Å (6 O), In at 2.17 Å (6 O), In at 2.22 Å (5 O)", "Bader_charge_e": -1.3, "electron's_potential_energy_over_the_mean_at_O_eV": 0.01, "atoms_within_3.5_Å_of_it_xyz": "O 0.00 0.00 0.00; Zn -1.63 0.85 0.70; In -0.24 0.90 -1.96; In -0.04 -2.10 -0.54; In 2.22 0.10 0.12; O 1.81 1.48 -1.38; O 0.05 -1.15 -2.51; O -2.23 1.44 -1.19; O 0.07 -2.52 1.54; O 2.18 -1.98 -0.35; O 1.85 2.03 1.39; O -2.80 -0.54 1.42; O -1.33 1.64 2.43; Zn -1.44 -1.60 2.45; Zn 0.52 1.90 2.85; In 1.12 3.30 -0.17"}, "cell's_gap_eV": {"r²SCAN": 0.83, "HSE06": 1.87, "DD-PBE0": 2.53, "HISS": 2.76, "HSE06, relaxed": 1.94}, "calculated_static_permittivity_in_the_correction": 14.6, "charges": [{"charge": "+1", "starting_structures": "25", "it_is": "a chloride ion", "its_anions": [{"atom": "Cl", "its_metals_(and_how_many_O_each_has)": "Zn at 2.46 Å (4 O), In at 2.62 Å (5 O), In at 2.69 Å (5 O), In at 2.82 Å (4 O)", "Bader_charge_e": -0.68}], "from_the_chosen_site_Å": 0.53, "film's_change": {"furthest_move": "O by 0.69 Å", "move_over_0.5_Å": "1 O, 1 Zn and 1 In", "bonds_broken": "1 In–O and 1 Zn–O", "bonds_made": "1 Zn–O"}, "atoms_within_3.5_Å_xyz": "Cl 0.00 0.00 0.00; Zn -2.18 1.13 0.23; In -0.29 0.84 -2.46; In -0.02 -2.43 -1.15; In 2.73 -0.14 -0.66; O 0.05 -2.69 0.93; Zn -1.47 -1.64 1.86; O 1.83 1.27 -1.86; O -1.44 1.68 1.96; O 1.85 2.15 1.01; Zn 0.43 1.91 2.31; O -2.90 -0.57 0.91; O -0.01 -1.20 -2.91; O -2.27 1.43 -1.72; O 2.17 -2.15 -0.98; O 3.07 -0.47 1.36; In 1.13 3.19 -0.64", "its_own_atoms'_wavenumbers_cm⁻¹": [249, 226, 196], "formation_energy_eV": {"r²SCAN": 1.09, "HSE06": 1.3, "DD-PBE0": 1.59, "HISS": 1.66, "HSE06, relaxed": 1.33}, "of_which_the_images'_correction_in_r²SCAN_eV": 0.08, "to_add_for_a_free_energy_eV": {"against": "1 bar of Cl₂ and 0.2 bar of O₂", "100 °C": -0.04}}, {"charge": "−1", "starting_structures": "33, of which 33 shared their charge with a band, or had no bond to hold it", "no_form": "r²SCAN found none here, and the hybrids weren't tried."}], "levels_from_the_conduction_edge_eV": "None was found: in r²SCAN no form kept further electrons at the defect, so there it's probably a shallow donor.", "formation_energy_of_this_site's_bare_vacancy,_before_any_settling_elsewhere,_by_charge_eV": {"+2": {"r²SCAN": 2.82, "HSE06": 2.89, "DD-PBE0": 3.5, "HISS": 3.91, "HSE06, relaxed": 2.95}}, "energy_of_filling_it_from_½Cl₂,_with_electrons_at_the_conduction_edge_eV": {"from charge +2 to +1": {"r²SCAN": -1.73, "HSE06": -1.59, "DD-PBE0": -1.91, "HISS": -2.25, "HSE06, relaxed": -1.62}}, "note_on_the_runs": "A run of rough relaxations has up to four, with the time of all and the steps of the longest.", "run_times": ["rough r²SCAN relaxations of a search, in our DFT code, 18 runs (162 atoms): 173 to 768 s each on 4 vCPUs (AMD EPYC, Intel Xeon).", "relaxations with a learned potential, and not DFT (162 atoms): 6 s on one shared H100.", "r²SCAN relaxation and single point, in our DFT code, 2 runs (162 atoms): 245 to 272 s each on 8 vCPUs (AMD EPYC, AMD EPYC 9755).", "single points in HSE06, DD-PBE0, HISS, with the search for lower states, in our DFT code (162 atoms): 36 s on one H100.", "HSE06 relaxation and single point, in our DFT code (162 atoms): 22 s on one H100.", "r²SCAN force constants by finite differences, in our DFT code, 2 runs (162 atoms): 219 to 437 s each on 8 vCPUs (AMD EPYC, AMD EPYC 9755).", "the molecule Cl₂ in each method, with its modes, in our DFT code (2 atoms): 231 s on 8 vCPUs (Intel Xeon).", "the molecule O₂ in each method, in our DFT code (2 atoms): 44 s on one H200.", "rough r²SCAN relaxations of a search, in our DFT code (162 atoms): 57 s on 8 vCPUs (AMD EPYC).", "single points in HSE06, DD-PBE0, HISS, with the search for lower states, in our DFT code (162 atoms): 51 s on one H200.", "HSE06 relaxation and single point, in our DFT code (162 atoms): 19 s on one H200.", "single points in r²SCAN, HSE06, DD-PBE0, HISS, with the search for lower states, in our DFT code (162 atoms): 109 s on one H200.", "single points in HSE06, with the search for lower states, in our DFT code (162 atoms): 41 s on one H200."]}